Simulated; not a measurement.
{"formula": "C16H14CuN8", "space_group": "P2_1/c", "property": "electric field gradients and quadrupole couplings", "method": {"name": "r²SCAN+rVV10", "program": "dft", "known_error": "In our tests on 74 crystals, none a known magnet or with a U, 83 quadrupole couplings lay typically 10% from the measured ones, but small ones can be far off, and in four salts with nearly degenerate d orbitals Fe's Mössbauer splittings were mostly 1.6 to 3 times too large."}, "notes": ["The gradients are for atoms at rest. Vzz is the tensor's principal value of largest size. A coupling is the size of eQVzz/h, for the isotope's tabulated quadrupole moment Q (Stone, IAEA, INDC(NDS)-0833, 2021). A site's number counts its element's sites in the structure's order.", "The gradients are those of the magnetic state, whose order, uneven filling of the orbitals or slight distortion can give a site a gradient or an asymmetry that the structure's symmetry forbids. Where it makes a site's atoms differ, the largest is given. An NQR line leaves out the hyperfine field of that order, which would split it.", "Our tests had no ²H, and no ¹⁴N in a molecule. Where water or a CH₃, NH₃ or NH₄ group turns, a measured coupling is an average, and can be far smaller.", "The remaining notes are on the crystal's structure and ground state.", "Without a U, the gap in r²SCAN+rVV10 of a compound with moments on an open d shell can be several times too narrow.", "r²SCAN+rVV10 can choose the wrong magnetic order, or give one to a crystal that really has none."], "caution": "Some of these results are doubtful; see the notes after them.", "values": {"sites": {"Cu": {"Vzz_1e21_V_per_m2": -4.42, "asymmetry": 0.82, "Vzz_axis": "at 90° to its shortest bond (to N)", "isotope": "63Cu", "quadrupole_coupling_size_MHz": 23.5, "highest_NQR_line_MHz": 13.0}, "C1": {"Vzz_1e21_V_per_m2": 3.48, "asymmetry": 0.91}, "C2": {"Vzz_1e21_V_per_m2": 2.8, "asymmetry": 0.07}, "C3": {"Vzz_1e21_V_per_m2": 0.86, "asymmetry": 0.3}, "C4": {"Vzz_1e21_V_per_m2": 4.3, "asymmetry": 0.07}, "C5": {"Vzz_1e21_V_per_m2": 2.55, "asymmetry": 0.92}, "C6": {"Vzz_1e21_V_per_m2": 2.73, "asymmetry": 0.2}, "C7": {"Vzz_1e21_V_per_m2": -1.22, "asymmetry": 0.65}, "C8": {"Vzz_1e21_V_per_m2": -1.81, "asymmetry": 0.84}, "N1": {"Vzz_1e21_V_per_m2": -5.15, "asymmetry": 0.12, "isotope": "14N", "quadrupole_coupling_size_MHz": 2.54, "highest_NQR_line_MHz": 1.98}, "N2": {"Vzz_1e21_V_per_m2": 5.42, "asymmetry": 0.57, "isotope": "14N", "quadrupole_coupling_size_MHz": 2.68, "highest_NQR_line_MHz": 2.39}, "N3": {"Vzz_1e21_V_per_m2": -8.43, "asymmetry": 0.7, "isotope": "14N", "quadrupole_coupling_size_MHz": 4.17, "highest_NQR_line_MHz": 3.85}, "N4": {"Vzz_1e21_V_per_m2": -7.31, "asymmetry": 0.14, "isotope": "14N", "quadrupole_coupling_size_MHz": 3.61, "highest_NQR_line_MHz": 2.84}, "H1": {"Vzz_1e21_V_per_m2": 2.89, "asymmetry": 0.05, "isotope": "2H", "quadrupole_coupling_size_MHz": 0.2, "highest_NQR_line_MHz": 0.152}, "H2": {"Vzz_1e21_V_per_m2": 2.74, "asymmetry": 0.02, "isotope": "2H", "quadrupole_coupling_size_MHz": 0.189, "highest_NQR_line_MHz": 0.143}, "H3": {"Vzz_1e21_V_per_m2": 2.56, "asymmetry": 0.07, "isotope": "2H", "quadrupole_coupling_size_MHz": 0.177, "highest_NQR_line_MHz": 0.136}, "H4": {"Vzz_1e21_V_per_m2": 2.87, "asymmetry": 0.03, "isotope": "2H", "quadrupole_coupling_size_MHz": 0.198, "highest_NQR_line_MHz": 0.15}, "H5": {"Vzz_1e21_V_per_m2": 2.8, "asymmetry": 0.03, "isotope": "2H", "quadrupole_coupling_size_MHz": 0.193, "highest_NQR_line_MHz": 0.146}, "H6": {"Vzz_1e21_V_per_m2": 2.8, "asymmetry": 0.04, "isotope": "2H", "quadrupole_coupling_size_MHz": 0.193, "highest_NQR_line_MHz": 0.147}, "H7": {"Vzz_1e21_V_per_m2": 2.86, "asymmetry": 0.06, "isotope": "2H", "quadrupole_coupling_size_MHz": 0.198, "highest_NQR_line_MHz": 0.151}}}, "structure": {"cell": {"a": 5.28, "b": 8.439, "c": 15.805, "beta": 94.48}, "sites": [["Cu", "2a", 0, 0, 0], ["C", "4e", 0.0097, 0.1063, 0.1838], ["C", "4e", 0.0855, 0.6138, 0.2369], ["C", "4e", 0.208, 0.5903, 0.9277], ["C", "4e", 0.2968, 0.5235, 0.2212], ["C", "4e", 0.3084, 0.0692, 0.8641], ["C", "4e", 0.4098, 0.0701, 0.7856], ["C", "4e", 0.4084, 0.1584, 0.9373], ["C", "4e", 0.3943, 0.7001, 0.9713], ["N", "4e", 0.0998, 0.5168, 0.3786], ["N", "4e", 0.2805, 0.1512, 0.0071], ["N", "4e", 0.4072, 0.2425, 0.0667], ["N", "4e", 0.3837, 0.7493, 0.5524], ["H", "4e", -0.0052, 0.6884, 0.1877], ["H", "4e", 0.0137, 0.6309, 0.9328], ["H", "4e", 0.1755, 0.1731, 0.1682], ["H", "4e", 0.2415, 0.5821, 0.8607], ["H", "4e", 0.2233, 0.4717, 0.9554], ["H", "4e", 0.3698, 0.5277, 0.1591], ["H", "4e", 0.4259, 0.6433, 0.7233]], "relaxed_in": "r²SCAN+rVV10", "starting_structure": "a measured one from the Crystallography Open Database"}, "ground_state": {"method": "r²SCAN+rVV10", "program": "dft", "energy_above_hull_meV_per_atom": 197, "magnetic_order": "ferromagnetic", "kind_of_order_is_decided_in_this_method": false}, "notes_on_the_results": {"notes": ["By Löwdin's projections, Cu's d orbitals hold 9.34 electrons, and dxy + dx²−y² − (dxz + dyz)/2 − dz² is −0.52, with z along the axis of Vzz. These counts move charge from anions to cations, so they compare only between sites with like neighbours, and to about 0.03 electron. A positive imbalance makes Vzz more positive, but uneven p orbitals, which aren't counted, often outweigh it.", "Where the asymmetry is near 1, Vzz's sign and axis say little.", "The remaining notes are on the crystal's structure and ground state.", "Its volume ends 7% smaller and its cell's b ends 7% shorter than in the measured structure from which it began. The calculation leaves out thermal and zero-point expansion.", "The magnetic order is undecided, since the lowest states are too close to rank with confidence."]}, "run_times": {"this_property": ["r²SCAN+rVV10 single point with electric field gradients (78 atoms, 60 k-points, spin-polarised): 2.0 min on 16 vCPUs (Intel Xeon).", "r²SCAN+rVV10 single point (78 atoms, 60 k-points, spin-polarised): 2.6 min on 16 vCPUs (Intel Xeon).", "Together these used 74 vCPU-minutes."]}}